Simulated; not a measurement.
{"formula": "YCo3O6", "space_group": "C2/m", "property": "point defect", "of": {"defect": "O vacancy", "site": ["O", "8j", 0.2319, 0.3345, 0.6928]}, "method": {"name": "r²SCAN supercell at one k-point, searched from several starting structures in PBEsol, corrected for its size, and set against HSE06's band edges", "program": "VASP 6.6.1, with our DFT code for the band edges and the permittivity, and pydefect 0.10.1 for the correction", "known_error": "Seven anion vacancies' levels were 0.6 eV from measured ones on average; formation energies were 0.5 eV off for Schottky and Frenkel pairs, nearly all in halides, and a like calculation of neutral oxygen vacancies was 0.8 eV off."}, "notes": ["Charges from +2 to −2 were calculated, in a supercell of 80 atoms whose images lie 9.8 Å apart. There, at one mean-value k-point, away from Γ, VASP relaxed twelve defect structures with PBEsol, and then, with r²SCAN, the best at each charge that the defect held. A relaxation stops, often at its first step in the second functional, once it is predicted to gain under 4 meV more in the first or 8 meV in the second, and that gain is counted. One that runs out of steps may have up to 50 meV left. The size correction (after Kumagai and Oba) uses a static permittivity of 11.2 to 11.6 by axis. Of two sites it is on the one that is lowest at a charge of +2, by 0.05 eV in PBEsol. Its other charges were started only there, and on another site its levels may differ.", "The remaining notes are on the crystal's structure and ground state.", "The gap in r²SCAN is typically 20 to 30% too narrow, by our tests."], "caution": "Some of these results are doubtful; see the notes after them.", "values": {"host_band_gap_eV": 4.17, "stable_charges": [1, 0, -1, -2], "transition_levels": [{"charges": "+1/0", "above_valence_band_eV": 1.63, "below_conduction_band_eV": 2.54}, {"charges": "0/-1", "above_valence_band_eV": 3.02, "below_conduction_band_eV": 1.15}, {"charges": "-1/-2", "above_valence_band_eV": 3.59, "below_conduction_band_eV": 0.58}], "formation_energy_with_fermi_level_at_valence_band_top_eV": {"+1": 1.54, "0": 3.17, "-1": 6.19, "-2": 9.78}, "formation_energy_with_fermi_level_in_mid_gap_eV": 3.17, "growth_for_these_energies": {"chemical_potentials_from_elements_at_0_K_eV": {"O": -0.78}, "in_equilibrium_with": ["the phases into which the crystal would decompose, in its place", "solid Co₂O₃ (structure by analogy)", "solid Co₃O₄ from the Materials Project"]}, "unpaired_electrons": {"+1": 1, "0": 0, "-1": 1, "-2": null}, "capture_of_a_carrier": {"charge_before": 1, "captures": "electron", "zero_phonon_line_eV": 2.54, "relaxation_energy_eV": 0.3, "mean_phonon_energy_meV": 54, "huang_rhys_factor": 5.5, "classical_barrier_to_nonradiative_capture_eV": 4.26, "emission_peak_if_radiative_eV": 2.25, "emission_width_at_300_K_eV": 0.34}}, "structure": {"cell": {"a": 4.881, "b": 8.448, "c": 5.452, "beta": 107.28}, "sites": [["Y", "2a", 0, 0, 0], ["Co", "2d", 0, 0.5, 0.5], ["Co", "4h", 0, 0.1682, 0.5], ["O", "4i", 0.2277, 0, 0.6907], ["O", "8j", 0.2319, 0.3345, 0.6928]], "relaxed_in": "r²SCAN", "starting_structure": "a guess, made by putting other elements into another crystal's structure, and relaxing or resizing it with learned potentials"}, "ground_state": {"method": "r²SCAN", "program": "our DFT code", "energy_above_hull_meV_per_atom": 5, "magnetic_order": "none"}, "notes_on_the_results": {"notes": ["Aligned by the mean electrostatic potential, HSE06's valence-band top lies 1.58 eV below r²SCAN's, and its conduction-band bottom 0.77 eV above r²SCAN's, whose gap is 1.82 eV with the supercell's settings. Unless it is said below, a deep level stays put while those edges move, so its depth changes by that edge's shift.", "At a charge of +1, with one unpaired electron and 71% of the atoms' spin on one Co, its 3 nearest Co (at first 1.91 Å away) move about 0.05 Å inwards, and its nearest Y (at first 2.27 Å away) moves about 0.15 Å outwards. At a charge of 0, its 3 nearest Co (at first 1.91 Å away) move about 0.05 Å inwards, and its nearest Y (at first 2.27 Å away) moves about 0.05 Å outwards. At a charge of −1, with one unpaired electron and 84% of the atoms' spin on three Co, its 3 nearest Co (at first 1.91 Å away) move about 0.05 Å inwards, and its nearest Y (at first 2.27 Å away) moves by under 0.05 Å on average. At a charge of −2, with two unpaired electrons and 83% of the atoms' spin on three Co, its 3 nearest Co (at first 1.91 Å away) move about 0.1 Å inwards, and its nearest Y (at first 2.27 Å away) moves about 0.05 Å inwards.", "By these energies the crystal can't form from O₂ at 1000 K and 1 bar (−1.10 eV for O), so, of the growths that its competing phases allow, the one that needs the least of that gas is taken, whether or not it is the best. These energies put the crystal 5 meV per atom above its competing phases of other formulas, which is within the functional's error, so it is taken as level with them, which narrows the chemical potentials' range or fixes them.", "At a charge of +1 the defect can capture an electron from the conduction-band bottom, which frees 2.54 eV. The atoms then move, by 1.2 amu^½ Å in mass-weighted distance, and give 0.30 eV to phonons, so the emission peaks at 2.25 eV. Of that relaxation, 0.15 eV is the correction for the cell's size, mostly for the ions' polarisation beyond it. The motion and its forces are only those within the cell. By the forces that set off that motion, the phonons' mean energy is 54 meV, and so the Huang–Rhys factor is 5.5. That makes the band 0.30 eV wide at half its height in the cold, and 0.34 eV at 300 K. The two states' parabolas cross 4.3 eV up, which is the classical barrier to capture without light. Any error in HSE06's gap passes into these energies. Stiff modes rule the phonons' mean energy, so the Huang–Rhys factor is a lower bound. In our tests in GaN, this method's emission peaks were 0.15 to 0.9 eV too low.", "The spin isn't settled, since with four unpaired electrons the charge of −2 lies only about 0.01 eV higher than with two.", "With the Fermi level at the valence-band top, the formation energy is 3.58 eV at a charge of +2. By these runs that charge is never stable, and in a larger cell the defect may not keep it.", "The level (−1/−2) lies inside r²SCAN's own conduction band, and would leave the gap if it moved with that edge to HSE06's. Each charge's spin was chosen at a k-point that splits degenerate levels, and in PBEsol unless another came close there, so a higher one may be the true one. The host's Co may turn high-spin beside a defect, which wasn't sought, so lower states may have been missed. HSE06 may make the gap of a non-magnetic compound of Co far too wide, as it does pyrite's by over 1 eV, so levels may lie nearer one edge or both than is given. The edges' error also passes into the formation energies of charged states, and of those with a shallow or localised carrier."]}, "run_times": {"this_property": ["Our DFT code, r²SCAN single point (10 atoms, 100 k-points): 6 s on 4 vCPUs (Intel Xeon).", "Our DFT code, HSE06 single point with band energies (10 atoms, 100 k-points, bands at 9 k-points): 79 s on 16 vCPUs (Intel Xeon).", "Our DFT code, r²SCAN single point with band energies (10 atoms, 180 k-points, bands at 4 k-points): 9 s on 4 vCPUs (Intel Xeon).", "Our DFT code, r²SCAN DFPT Γ-point phonons, permittivity and Born charges with their ground state (10 atoms, 180 k-points, further k-points of its own for the field's response): 33 s on 16 vCPUs (Intel Xeon).", "pydefect, finite-size charge corrections, 16 runs: 1 to 3 s each on 4 vCPUs, summing to 36 s.", "Its runs, timed or not, include those on the perfect crystal, and any on an element, but not those behind its hull of competing phases."]}}